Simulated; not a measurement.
{"formula": "Ba2Cu3In", "space_group": "Fmmm", "property": "relaxed structure and formation energy", "method": {"name": "r²SCAN", "program": "dft", "known_error": "On alloys and other crystals with few anions or none in our tests, it missed measured formation enthalpies by 0.05 eV per atom and volumes by 1.5% on average. Its competing phases and elements may have used any of our builds. Put on one zero, their energies agreed within 0.13 meV per atom in nine of ten, but about one magnetic run in fifty ended in another state."}, "notes": ["The hull is built from a list of measured and predicted phases of these elements, in the same method. Most of those were relaxed by a learned potential and then loosely by DFT, which in a few left the potential's cell as it was.", "In our tests the cohesive energies of 22 transition metals missed by 0.4 eV per atom on average, and a compound carries its elements' errors in proportion.", "The states at the Fermi level are averaged over about 0.1 eV.", "A label such as Ba1 counts that element's sites, in the structure's order.", "The formation energy is relative to bcc Ba, fcc Cu and tetragonal In.", "Our list of phases has no other structure of this formula, so none was compared."], "caution": "Some of these results are doubtful; see the notes after them.", "structure": {"cell": {"a": 9.625, "b": 8.952, "c": 15.505}, "sites": [["Ba", "8f", 0.25, 0.25, 0.25], ["Ba", "8g", 0.2384, 0, 0], ["Cu", "8i", 0, 0, 0.1603], ["Cu", "16m", 0, 0.261, 0.4205], ["In", "8i", 0, 0, 0.3364]], "relaxed_in": "r²SCAN", "before_relaxation": {"source": "a guess, made by putting other elements into a known structure and scaling its cell", "space_group": "Fmmm", "cell": {"a": 8.53, "b": 9.561, "c": 16.35}, "sites": [["Ba", "8f", 0.25, 0.25, 0.25], ["Ba", "8g", 0.2399, 0, 0], ["Cu", "8i", 0, 0, 0.1675], ["Cu", "16m", 0, 0.2464, 0.4158], ["In", "8i", 0, 0, 0.3338]]}}, "values": {"formation_energy_eV_per_atom": -0.078, "energy_above_hull_meV_per_atom": 141, "cohesive_energy_eV_per_atom": 3.1, "band_gap_eV": 0.0, "states_at_fermi_level_per_eV_per_atom": 0.69, "unenhanced_sommerfeld_coefficient_mJ_per_K2_per_mol_of_atoms": 1.62, "density_g_per_cm3": 5.77, "volume_Å3_per_atom": 27.83, "magnetic_order": "ferromagnetic", "kind_of_order_is_decided_in_this_method": false, "net_moment_μB_per_formula_unit": 0.29, "dimensions_of_bonding": 3, "is_polar": false, "nearest_neighbours_Å": {"Cu–Cu": 2.47, "Cu–In": 2.68, "Ba–Cu": 3.37, "Ba–In": 3.55}, "neighbours": {"Ba1": "4 In at 3.55 Å and 8 Cu (4 at 3.57 and 4 at 3.58 Å)", "Ba2": "10 Cu (4 at 3.37, 2 at 3.38 and 4 at 3.65 Å) and 2 In at 3.57 Å", "Cu1": "2 Cu at 2.48 Å (119° apart), 1 In at 2.73 Å and 6 Ba (2 at 3.38 and 4 at 3.57 Å)", "Cu2": "2 Cu at 2.47 and 2.48 Å, 1 In at 2.68 Å and 6 Ba (2 at 3.37, 2 at 3.58 and 2 at 3.65 Å)", "In": "3 Cu (2 at 2.68 and 1 at 2.73 Å) and 6 Ba (4 at 3.55 and 2 at 3.57 Å)"}, "lowest_mixture_of_other_formulas": [{"formula": "BaCu13", "space_group": "Fm-3c", "share_of_atoms": 0.538, "formation_energy_eV_per_atom": -0.011, "structure_is_from": "the Materials Project"}, {"formula": "Ba28In11", "space_group": "Imm2", "share_of_atoms": 0.294, "formation_energy_eV_per_atom": -0.395, "structure_is_by_analogy": true}, {"formula": "BaIn", "space_group": "Cmcm", "share_of_atoms": 0.167, "formation_energy_eV_per_atom": -0.579, "structure_is_from": "the Materials Project"}], "energy_above_that_mixture_meV_per_atom": 141}, "notes_on_the_results": {"notes": ["DFT reaches this structure both by itself and after a learned potential has taken the relaxation's first steps. No distortion of lower symmetry was looked for, except any that an order of spins or orbitals brings, so the crystal may be unstable against one.", "The crystal's relaxation moved far from the starting structure.", "The magnetic order is undecided, since no order with opposed spins was tried. DFT often gives a metal weak moments that the real one lacks, so this one's may not be real."]}, "run_times": {"relaxation_and_ground_state": ["The learned potential PET-MAD, first guess at the structure, which DFT may not use (12 atoms): 15 s on 4 vCPUs (Intel Xeon).", "r²SCAN single point, 3 runs (12 atoms): from 29 s (128 k-points, light settings) to 61 s (32 k-points, spin-polarised) on 4 vCPUs (Intel Xeon), summing to 2.2 min.", "r²SCAN single point, 4 runs (12 atoms): from 16 s (288 k-points) to 36 s (288 k-points, spin-polarised) on 16 vCPUs, summing to 97 s.", "r²SCAN relaxation, 4 runs (12 atoms): from 15 s (63 k-points, 6 steps) to 93 s (288 k-points, spin-polarised, 5 steps) on 16 vCPUs, summing to 3.0 min.", "r²SCAN relaxation (12 atoms, 45 k-points, 2 steps): 23 s on 4 vCPUs (Intel Xeon).", "r²SCAN single point with band energies (12 atoms, 288 k-points, bands at 110 k-points, spin-polarised): 59 s on 16 vCPUs (Intel Xeon).", "Together these used 1.7 vCPU-hours."]}}